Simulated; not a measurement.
{"formula": "BaRh2P2", "space_group": "I4/mmm", "property": "phonon-limited electrical resistivity", "method": {"name": "Harmonic phonons and their coupling to the electrons by linear response in r²SCAN, without spin–orbit coupling, and then the Boltzmann equation, whose result our own script scales to the converged plasma energy", "program": "dft", "known_error": "In our tests it gave 0.35 to 1.6 times the measured resistivities of 37 compounds, and typically 0.85 times."}, "notes": ["The mesh of phonons stands for a supercell 11 Å wide. The electrons' smearing of 0.4 eV, with which the phonons were calculated, can hide a weak charge-density wave. For the sums over the Fermi surface, the phonons and their coupling were interpolated onto a much denser mesh.", "The resistivity that is given without an axis is the inverse of the conductivity's mean over directions, the mean free path is a mean too, and the plasma energy a root mean square.", "Spin fluctuations are left out, and if they are strong here they would add to the resistivity.", "In our tests on 20 superconductors, λ in r²SCAN was typically 1.5 times the value inferred from experiment."], "caution": "Some of these results are doubtful; see the notes after them.", "values": {"resistivity_300K_microohm_cm": 36, "resistivity_by_axis_300K_microohm_cm": {"a": 32, "c": 48}, "resistivity_rise_300K_percent_per_K": 0.37, "resistivity_77K_microohm_cm": 5.3, "resistivity_of_8nm_wire_along_best_of_three_axes_300K_microohm_cm": 42, "current_weighted_mean_free_path_300K_nm": 4.2, "drude_lifetime_300K_fs": 7.5, "electronic_thermal_conductivity_by_wiedemann_franz_300K_W_per_m_K": 20, "plasma_energy_eV": 4.3, "plasma_energy_by_axis_eV": {"a": 4.5, "c": 3.7}, "root_mean_square_fermi_speed_1e6_m_per_s": 0.47, "states_of_both_spins_at_fermi_level_per_eV_per_atom": 0.63, "electron_phonon_coupling_lambda": 0.54, "transport_electron_phonon_coupling": 0.59, "phonon_energy_below_which_half_of_the_transport_coupling_lies_meV": 18, "phonon_energy_below_which_half_of_the_resistivity_at_77K_lies_meV": 11}, "structure": {"cell": {"a": 3.941, "c": 12.772}, "sites": [["Ba", "2a", 0, 0, 0], ["Rh", "4d", 0, 0.5, 0.25], ["P", "4e", 0, 0, 0.3495]], "relaxed_in": "r²SCAN", "starting_structure": "a calculated one from the Materials Project"}, "ground_state": {"method": "r²SCAN", "program": "dft", "energy_above_hull_meV_per_atom": 0, "magnetic_order": "none"}, "notes_on_the_results": {"notes": ["The density of states is averaged over much less than 0.1 eV, and a mean over that range differs from it.", "In μΩ cm, the resistivity is 1207 times the transport coupling, λ_tr, over the square of the plasma energy in eV, times 0.94 for how fully 300 K excites the phonons, and times 0.98 for the rest: the current favours the states that scatter least, and the bands change within kT of the Fermi level. The rise with temperature and the value at 77 K are by Ziman's formula, which at 77 K lay 10 to 80% above the full Boltzmann equation in our tests.", "The wire is a square one along a, the best of three directions at right angles, whose walls scatter every electron diffusely. Wires in other directions may differ: in our two tests on cubic metals, they gave up to 7% more in NiAl, and about twice as much in ReO₃.", "The mean free path isn't scaled to the converged plasma energy, and its convergence with the mesh for the Fermi surface wasn't checked. With an eighth of the points on the mesh for the Fermi surface, the resistivity comes out within 1%, and the wire's differs by under 1%. The full mesh's density of states is within 3% of the converged one. The phonons' own mesh wasn't refined. At q = (0.5, 0, 0.5) in the reciprocal axes of the cell that is given, where a distortion would double the primitive cell, the phonons are merely interpolated, so an instability there could be missed."]}, "run_times": {"this_property": ["r²SCAN single point, 2 runs (5 atoms): 4 s (100 k-points) and 11 s (972 k-points) on 4 vCPUs (AMD EPYC).", "r²SCAN relaxation (5 atoms, 400 k-points, 4 steps): 11 s on 4 vCPUs (AMD EPYC).", "r²SCAN DFPT electron–phonon coupling with its ground state, Boltzmann resistivity and Eliashberg equations (5 atoms, 432 k-points, 16-point q-mesh, 8,192-point fine k- and q-mesh): 49 min on 16 vCPUs (AMD EPYC).", "Together these used 13 vCPU-hours."]}}